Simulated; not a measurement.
{"formula": "GdFe3(BO3)4", "space_group": "R32", "property": "electric field gradients and quadrupole couplings", "method": {"name": "r²SCAN+U (U = 2.5 eV on Fe)", "program": "dft", "known_error": "In our tests on 74 crystals, none a known magnet or with a U, 83 quadrupole couplings lay typically 10% from the measured ones, but small ones can be far off, and in four salts with nearly degenerate d orbitals Fe's Mössbauer splittings were mostly 1.6 to 3 times too large."}, "notes": ["The gradients are for atoms at rest. Vzz is the tensor's principal value of largest size. A coupling is the size of eQVzz/h, for the isotope's tabulated quadrupole moment Q (Stone, IAEA, INDC(NDS)-0833, 2021). A site's number counts its element's sites in the structure's order.", "Spin–orbit coupling is left out, which can move the gradients at and beside Gd. In our tests it moved some heavy elements' by next to nothing, and Bi's in Bi₂Se₃ by over half.", "The gradient at Gd is less sure than the known error says: in our tests on three metals, Gd's was 0.4 to 1.6 times the measured one.", "The gradients are those of the magnetic state, whose order, uneven filling of the orbitals or slight distortion can give a site a gradient or an asymmetry that the structure's symmetry forbids. Where it makes a site's atoms differ, the largest is given. An NQR line leaves out the hyperfine field of that order, which would split it.", "The remaining notes are on the crystal's structure and ground state.", "In our tests on oxides, the gap in r²SCAN with a U missed measured ones by 0.5 eV on average, and was about as often too wide as too narrow.", "r²SCAN+U can choose the wrong magnetic order, or give one to a crystal that really has none."], "caution": "Some of these results are doubtful; see the notes after them.", "structure": {"cell": {"a": 9.578, "c": 7.6}, "sites": [["Gd", "3a", 0, 0, 0], ["Fe", "9d", 0.5488, 0, 0], ["B", "3b", 0, 0, 0.5], ["B", "9e", 0.4489, 0, 0.5], ["O", "9e", 0.5923, 0, 0.5], ["O", "9e", 0.8562, 0, 0.5], ["O", "18f", 0.0237, 0.2112, 0.1826]], "relaxed_in": "r²SCAN+U (U = 2.5 eV on Fe)", "starting_structure": "a measured one from the Crystallography Open Database"}, "values": {"sites": {"Gd": {"Vzz_1e21_V_per_m2": -9.44, "asymmetry": 0.0, "isotope": "155Gd", "quadrupole_coupling_size_MHz": 290, "highest_NQR_line_MHz": 145}, "Fe": {"Vzz_1e21_V_per_m2": -1.66, "asymmetry": 0.07}, "B1": {"Vzz_1e21_V_per_m2": 2.82, "asymmetry": 0.0, "Vzz_axis": "along c", "isotope": "11B", "quadrupole_coupling_size_MHz": 2.77, "highest_NQR_line_MHz": 1.39}, "B2": {"Vzz_1e21_V_per_m2": 2.75, "asymmetry": 0.04, "Vzz_axis": "at 88° to its shortest bond (to O)", "isotope": "11B", "quadrupole_coupling_size_MHz": 2.7, "highest_NQR_line_MHz": 1.35}, "O1": {"Vzz_1e21_V_per_m2": -5.8, "asymmetry": 0.7, "isotope": "17O", "quadrupole_coupling_size_MHz": 3.59, "highest_NQR_line_MHz": 1.0}, "O2": {"Vzz_1e21_V_per_m2": -7.4, "asymmetry": 0.48, "isotope": "17O", "quadrupole_coupling_size_MHz": 4.58, "highest_NQR_line_MHz": 1.32}, "O3": {"Vzz_1e21_V_per_m2": -6.18, "asymmetry": 0.85, "isotope": "17O", "quadrupole_coupling_size_MHz": 3.83, "highest_NQR_line_MHz": 1.04}}}, "ground_state": {"method": "r²SCAN+U", "program": "dft", "energy_above_hull_meV_per_atom": 10, "magnetic_order": "antiferromagnetic"}, "notes_on_the_results": {"notes": ["Where the asymmetry is near 1, Vzz's sign and axis say little."]}, "run_times": {"this_property": ["r²SCAN+U single point with electric field gradients, 3 runs (40 atoms, 108 k-points, spin-polarised): 92 s to 6.1 min each on 16 vCPUs (AMD EPYC), summing to 10 min.", "r²SCAN+U single point, with its SCF unconverged (40 atoms, 108 k-points, spin-polarised): 4.2 min on 16 vCPUs (Intel Xeon).", "r²SCAN+U single point (40 atoms, 108 k-points, spin-polarised): 5.2 min on 16 vCPUs (AMD EPYC).", "Together these used 5.3 vCPU-hours."]}}